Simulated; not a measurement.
{"material": "Nb(110) on HfSiO₄(100) (zircon structure)", "family": "metal films on ceramics with which they would react", "design": {"metal": "Nb(110)", "substrate": "HfSiO4(100)"}, "interface": "Nb(110) on HfSiO₄(100) (zircon structure)", "metal_structure": "bcc", "model": "A clean film on a clean face, at 0 K. It is strained to a common cell with at least six of its atoms to a layer, and never to a smaller one or a multiple of that, even where the two lattices match, so it usually meets the face at many different sites. The work of adhesion is the work to part them, or twice the metal's surface energy if that is less. The contact angle follows from it by the Young–Dupré equation.", "method": "r²SCAN+rVV10 with PAW at 450 eV, in the DFT code. The learned potential PET-MAD searched for the face's reconstruction and the film's placing, and DFT relaxed the lowest that it found, with the ceramic's lower half held and the film's outer layers rigid. There is no dipole correction. Each material's crystal and surface energy, and an insulator's band edges, were calculated once beforehand, and aren't among this design's timed runs.", "check_against_measurements": {"summary": "This method failed its check. On 45 pairs that would react, changes in the work of adhesion were 1.3 J/m² from those of liquid drops, mostly read at second hand, where 0.45 was allowed and predicting none gives 0.94. Under half of the large changes had the right sign. The drops' works were divided by 0.78, for temperature. A real drop lies on the products of its reaction, while this film lies on the unreacted crystal. The angle was not scored, and the height and any barrier are unchecked.", "properties": {}}, "work_of_adhesion_J_per_m2": 1.66, "work_to_part_J_per_m2": 1.66, "work_to_part_before_sides_relax_J_per_m2": 2.25, "work_to_part_by_PET_MAD_J_per_m2": 1.19, "given_back_as_sides_relax_J_per_m2": {"film": 0.09, "ceramic": 0.5}, "contact_angle_degrees": 109, "metal_surface_energy_J_per_m2": 2.48, "ceramic_surface_energy_mean_of_both_faces_J_per_m2": 1.37, "first_layer_above_highest_ceramic_atom_angstrom": 1.84, "first_layer_to_nearest_ceramic_atom": {"Nb–O": {"least_angstrom": 2.06, "mean_angstrom": 2.71, "film_atoms": 10, "film_atoms_near_the_least": 5, "near_means_within_angstrom": 0.35}, "Nb–Hf": {"least_angstrom": 3.36, "mean_angstrom": 3.55, "film_atoms": 10, "film_atoms_near_the_least": 9, "near_means_within_angstrom": 0.35}, "Nb–Si": {"least_angstrom": 3.4, "mean_angstrom": 3.64, "film_atoms": 10, "film_atoms_near_the_least": 7, "near_means_within_angstrom": 0.35}}, "in_the_top_angstrom_of_a_cell_of_the_bare_face": "2 O", "area_angstrom2": 78.3, "film_principal_strains": [0.0616, -0.0393], "angle_as_laid_between_film_shortest_in_plane_bond_and_face_shortest_repeat_degrees": 0.0, "k_mesh": [4, 2, 1], "electron_barrier_with_HSE06_edges_eV": 2.42, "ceramic_HSE06_gap_on_its_mesh_eV": 7.3, "barrier_range_over_the_middle_atoms_eV": 0.45, "barrier_definition": "The bulk's HSE06 conduction edge, lined up on the electrostatic potential at the slab's middle atoms, less the slab's r²SCAN+rVV10 Fermi level. The range is the span of those atoms' line-ups. That span is between single sites of a thin, relaxed slab, and isn't the mean's error. In 173 test designs the innermost atoms alone moved the mean by at most about 0.25 eV.", "bulk_HSE06_and_r2SCAN_edges_seconds_on_16_CPUs": 36, "structure_relaxed_by_PET_MAD": {"cell_angstrom": [[5.964, 0.0, 0.0], [0.0, 13.133, 0.0], [0.0, 0.0, 28.805]], "elements": ["O", "O", "O", "O", "Hf", "Hf", "Si", "Si", "O", "O", "O", "O", "Hf", "Hf", "Si", "Si", "O", "O", "O", "O", "O", "O", "O", "O", "O", "O", "O", "O", "Hf", "Hf", "Si", "Si", "O", "O", "O", "O", "Hf", "Hf", "Si", "Si", "O", "O", "O", "O", "O", "O", "O", "O", "O", "O", "O", "O", "Hf", "Hf", "O", "O", "Si", "Si", "O", "O", "Hf", "Hf", "Si", "Si", "O", "O", "O", "O", "O", "O", "O", "O", "Nb", "Nb", "Nb", "Nb", "Nb", "Nb", "Nb", "Nb", "Nb", "Nb", "Nb", "Nb", "Nb", "Nb", "Nb", "Nb", "Nb", "Nb", "Nb", "Nb", "Nb", "Nb", "Nb", "Nb", "Nb", "Nb", "Nb", "Nb", "Nb", "Nb", "Nb", "Nb", "Nb", "Nb", "Nb", "Nb", "Nb", "Nb", "Nb", "Nb"], "positions_angstrom": [[2.48, 1.641, 5.5], [2.48, 8.208, 5.5], [3.483, 4.925, 5.5], [3.483, 11.491, 5.5], [5.156, 4.925, 6.723], [5.156, 11.491, 6.723], [3.689, 1.642, 6.557], [3.689, 8.208, 6.557], [4.838, 2.825, 6.553], [4.838, 9.391, 6.553], [4.838, 0.458, 6.553], [4.838, 7.025, 6.553], [0.808, 1.642, 6.723], [0.808, 8.208, 6.723], [2.274, 4.925, 6.557], [2.274, 11.491, 6.557], [1.126, 6.108, 6.553], [1.126, 12.674, 6.553], [1.126, 3.742, 6.553], [1.126, 10.308, 6.553], [2.705, 1.642, 7.901], [2.705, 8.208, 7.901], [3.259, 4.925, 7.901], [3.259, 11.492, 7.901], [5.618, 4.925, 8.747], [5.618, 11.492, 8.747], [0.346, 1.642, 8.747], [0.346, 8.208, 8.747], [2.237, 1.642, 9.956], [2.237, 8.208, 9.956], [0.746, 4.925, 9.956], [0.746, 11.492, 9.956], [1.82, 6.139, 9.956], [1.82, 12.706, 9.956], [1.82, 3.711, 9.956], [1.82, 10.277, 9.956], [3.728, 4.925, 9.956], [3.728, 11.492, 9.956], [5.219, 1.642, 9.956], [5.219, 8.208, 9.956], [4.144, 2.856, 9.956], [4.144, 9.423, 9.956], [4.144, 0.427, 9.956], [4.144, 6.994, 9.956], [5.664, 4.903, 11.213], [5.655, 11.471, 11.203], [0.309, 1.664, 11.204], [0.301, 8.232, 11.213], [2.643, 1.678, 12.02], [2.671, 8.26, 12.084], [3.293, 4.88, 12.086], [3.325, 11.454, 12.024], [5.223, 4.935, 13.264], [5.21, 11.506, 13.258], [4.794, 2.87, 13.27], [4.796, 9.406, 13.54], [3.734, 1.647, 13.204], [3.719, 8.195, 13.307], [4.824, 0.45, 13.223], [4.801, 6.992, 13.215], [0.753, 1.63, 13.255], [0.74, 8.2, 13.265], [2.245, 4.938, 13.31], [2.23, 11.486, 13.206], [1.163, 6.142, 13.226], [1.144, 12.686, 13.218], [1.168, 3.726, 13.521], [1.168, 10.266, 13.268], [2.637, 1.592, 14.39], [2.632, 8.11, 14.53], [3.331, 5.015, 14.535], [3.323, 11.548, 14.395], [6.589, 11.87, 16.459], [7.775, 9.166, 16.339], [3.717, 11.84, 16.39], [5.035, 9.206, 16.224], [5.987, 6.56, 16.392], [6.949, 3.915, 16.23], [8.98, 6.559, 16.243], [4.196, 3.958, 16.34], [5.374, 14.38, 16.468], [8.247, 14.432, 16.391], [7.472, 13.104, 18.715], [8.718, 10.479, 18.641], [4.503, 13.167, 18.718], [5.726, 10.486, 18.634], [6.924, 7.858, 18.604], [8.057, 5.249, 18.559], [3.932, 7.889, 18.563], [5.064, 5.28, 18.609], [6.256, 2.65, 18.633], [3.26, 2.662, 18.642], [6.587, 11.826, 20.975], [7.78, 9.2, 20.975], [3.605, 11.826, 20.975], [4.798, 9.2, 20.975], [5.991, 6.573, 20.975], [7.184, 3.947, 20.975], [8.973, 6.573, 20.975], [4.202, 3.947, 20.975], [5.394, 14.453, 20.975], [8.376, 14.453, 20.975], [7.482, 13.14, 23.305], [8.674, 10.513, 23.305], [4.5, 13.14, 23.305], [5.692, 10.513, 23.305], [6.885, 7.887, 23.305], [8.078, 5.26, 23.305], [3.903, 7.887, 23.305], [5.096, 5.26, 23.305], [6.289, 2.633, 23.305], [3.307, 2.633, 23.305]]}, "structure_relaxed_by_DFT": {"cell_angstrom": [[5.964, 0.0, 0.0], [0.0, 13.133, 0.0], [0.0, 0.0, 28.805]], "elements": ["O", "O", "O", "O", "Hf", "Hf", "Si", "Si", "O", "O", "O", "O", "Hf", "Hf", "Si", "Si", "O", "O", "O", "O", "O", "O", "O", "O", "O", "O", "O", "O", "Hf", "Hf", "Si", "Si", "O", "O", "O", "O", "Hf", "Hf", "Si", "Si", "O", "O", "O", "O", "O", "O", "O", "O", "O", "O", "O", "O", "Hf", "Hf", "O", "O", "Si", "Si", "O", "O", "Hf", "Hf", "Si", "Si", "O", "O", "O", "O", "O", "O", "O", "O", "Nb", "Nb", "Nb", "Nb", "Nb", "Nb", "Nb", "Nb", "Nb", "Nb", "Nb", "Nb", "Nb", "Nb", "Nb", "Nb", "Nb", "Nb", "Nb", "Nb", "Nb", "Nb", "Nb", "Nb", "Nb", "Nb", "Nb", "Nb", "Nb", "Nb", "Nb", "Nb", "Nb", "Nb", "Nb", "Nb", "Nb", "Nb", "Nb", "Nb"], "positions_angstrom": [[2.48, 1.641, 5.5], [2.48, 8.208, 5.5], [3.483, 4.925, 5.5], [3.483, 11.491, 5.5], [5.156, 4.925, 6.723], [5.156, 11.491, 6.723], [3.689, 1.642, 6.557], [3.689, 8.208, 6.557], [4.838, 2.825, 6.553], [4.838, 9.391, 6.553], [4.838, 0.458, 6.553], [4.838, 7.025, 6.553], [0.808, 1.642, 6.723], [0.808, 8.208, 6.723], [2.274, 4.925, 6.557], [2.274, 11.491, 6.557], [1.126, 6.108, 6.553], [1.126, 12.674, 6.553], [1.126, 3.742, 6.553], [1.126, 10.308, 6.553], [2.705, 1.642, 7.901], [2.705, 8.208, 7.901], [3.259, 4.925, 7.901], [3.259, 11.492, 7.901], [5.618, 4.925, 8.747], [5.618, 11.492, 8.747], [0.346, 1.642, 8.747], [0.346, 8.208, 8.747], [2.237, 1.642, 9.956], [2.237, 8.208, 9.956], [0.746, 4.925, 9.956], [0.746, 11.492, 9.956], [1.82, 6.139, 9.956], [1.82, 12.706, 9.956], [1.82, 3.711, 9.956], [1.82, 10.277, 9.956], [3.728, 4.925, 9.956], [3.728, 11.492, 9.956], [5.219, 1.642, 9.956], [5.219, 8.208, 9.956], [4.144, 2.856, 9.956], [4.144, 9.423, 9.956], [4.144, 0.427, 9.956], [4.144, 6.994, 9.956], [5.648, 4.912, 11.18], [5.64, 11.478, 11.175], [0.326, 1.655, 11.174], [0.317, 8.221, 11.179], [2.648, 1.656, 11.989], [2.658, 8.23, 12.045], [3.308, 4.901, 12.047], [3.318, 11.476, 11.991], [5.226, 4.934, 13.266], [5.202, 11.503, 13.268], [4.803, 2.878, 13.204], [4.794, 9.41, 13.368], [3.747, 1.655, 13.171], [3.724, 8.193, 13.256], [4.815, 0.443, 13.184], [4.796, 6.98, 13.185], [0.766, 1.627, 13.268], [0.742, 8.197, 13.266], [2.245, 4.937, 13.261], [2.222, 11.475, 13.175], [1.172, 6.15, 13.193], [1.154, 12.686, 13.191], [1.174, 3.722, 13.372], [1.167, 10.252, 13.206], [2.653, 1.654, 14.363], [2.653, 8.149, 14.498], [3.318, 4.978, 14.502], [3.316, 11.475, 14.368], [6.553, 11.877, 16.451], [7.746, 9.18, 16.31], [3.684, 11.887, 16.357], [4.969, 9.183, 16.282], [5.982, 6.566, 16.379], [6.995, 3.945, 16.276], [8.967, 6.568, 16.219], [4.217, 3.951, 16.316], [5.4, 14.4, 16.459], [8.275, 14.384, 16.356], [7.466, 13.116, 18.675], [8.676, 10.494, 18.586], [4.494, 13.152, 18.676], [5.684, 10.485, 18.583], [6.891, 7.875, 18.571], [8.066, 5.266, 18.537], [3.901, 7.869, 18.538], [5.076, 5.259, 18.57], [6.28, 2.65, 18.588], [3.288, 2.641, 18.588], [6.58, 11.822, 20.886], [7.773, 9.196, 20.886], [3.598, 11.822, 20.886], [4.791, 9.196, 20.886], [5.984, 6.569, 20.886], [7.177, 3.942, 20.886], [8.966, 6.569, 20.886], [4.195, 3.942, 20.886], [5.388, 14.449, 20.886], [8.37, 14.449, 20.886], [7.475, 13.136, 23.217], [8.668, 10.509, 23.217], [4.493, 13.136, 23.217], [5.686, 10.509, 23.217], [6.878, 7.882, 23.217], [8.071, 5.256, 23.217], [3.896, 7.882, 23.217], [5.089, 5.256, 23.217], [6.282, 2.629, 23.217], [3.3, 2.629, 23.217]]}, "notes_on_the_results": {"warnings": ["By PET-MAD's energies of known phases, these two would react, by 0.16 eV an atom. This is their contact before any new phase has grown."]}, "run_times": ["search of a film's placings with PET-MAD (112 atoms): 77 s on 16 vCPUs (Intel Xeon).", "r²SCAN+rVV10 relaxation of a slab, 5 runs (40 to 112 atoms): 48 to 349 s each on 16 vCPUs (AMD EPYC, Intel Xeon).", "r²SCAN+rVV10 levels of a slab (112 atoms): 129 s on 16 vCPUs (Intel Xeon)."]}